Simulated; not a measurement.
{"formula": "BiAsSe3", "space_group": "R3m", "property": "phonon spectrum", "method": {"name": "harmonic phonons by finite displacements in r²SCAN+rVV10", "program": "Our DFT code for the forces and phonopy 4.13 for the interpolation, with our own scripts for the force constants and sums", "known_error": "In our tests of r²SCAN, 11 of 136 crystals with a measured structure had an imaginary mode, and in 7 crystals whose lowest mode was at 20i to 73i cm⁻¹, VASP's lay within 9 cm⁻¹ of it."}, "notes": ["The force constants are from frozen waves at 8 distinct wavevectors, on a superlattice that is at least 15 Å across.", "The LO–TO splitting is from Born charges and ε∞ found by perturbation theory in our DFT code with r²SCAN.", "The optical frequencies at Γ are without the shift of the longitudinal modes.", "The zone's boundary is listed only where a wave doubles the cell.", "The dispersion's lines are in the reciprocal axes of the conventional cell, and run from Γ up to the wave that doubles the primitive cell. A point with * is interpolated, which is least sure for the lowest branches, and can make a real mode imaginary. At ζ = 0 the longitudinal modes have their shift for that direction.", "A negative frequency is an imaginary one.", "Wavevectors q are in the reciprocal axes of the conventional cell.", "The vibrations are calculated without spin–orbit coupling, which can shift them with such heavy atoms.", "The remaining notes are on the crystal's structure and ground state.", "The ground state's two gaps alone don't show whether spin–orbit coupling has inverted the bands.", "Without spin–orbit coupling, the gap in r²SCAN+rVV10 of a compound of Pb, Bi or Po can be far wider than the real one, as it is in PbTe and Bi₂Te₃.", "With spin–orbit coupling a gap in r²SCAN+rVV10 is usually too narrow, unless the bands are inverted, so it needn't be nearer the real one than the gap without."], "caution": "Some of these results are doubtful; see the notes after them.", "values": {"has_imaginary_modes": true, "most_imaginary_frequency_cm-1": -46, "most_imaginary_at": "q = (1/2, 0, 1/2)", "highest_frequency_cm-1": 222, "optical_frequencies_at_gamma_cm-1": [29, 29, 58, 58, 87, 138, 138, 141, 141, 155, 191, 219], "highest_longitudinal_frequency_at_gamma_cm-1": 221, "frequencies_at_zone_boundary_cm-1": {"q = (1/2, 0, 1/2)": [-46, 18, 52, 54, 78, 89, 94, 116, 124, 130, 138, 139, 153, 168, 196], "q = (0, 1/2, 1)": [-32, 11, 52, 55, 80, 89, 90, 117, 119, 132, 140, 141, 153, 170, 196], "q = (0, 0, 3/2)": [13, 13, 28, 41, 41, 73, 73, 80, 134, 134, 142, 142, 164, 199, 222]}, "dispersion_cm-1": {"(ζ, 0, 0)": {"ζ = 0": [0, 0, 0, 29, 49, 58, 87, 138, 138, 140, 141, 155, 182, 191, 219], "ζ = 3/8*": [-40, 36, 52, 56, 75, 84, 88, 108, 120, 122, 141, 147, 158, 171, 198], "ζ = 5/8*": [-44, 32, 50, 59, 76, 81, 89, 110, 119, 126, 141, 148, 156, 170, 199], "ζ = 3/4": [-27, 25, 43, 56, 69, 77, 84, 94, 127, 129, 139, 157, 171, 181, 200], "ζ = 9/8*": [18, 24, 37, 43, 65, 72, 77, 106, 132, 138, 140, 152, 173, 195, 213], "ζ = 3/2": [-32, 11, 52, 55, 80, 89, 90, 117, 119, 132, 140, 141, 153, 170, 196]}, "(ζ, ζ, 0)": {"ζ = 0": [0, 0, 0, 29, 49, 58, 87, 138, 138, 140, 141, 155, 182, 191, 219], "ζ = 1/6*": [-24, 32, 48, 64, 67, 83, 90, 98, 114, 133, 136, 155, 172, 181, 187], "ζ = 1/4": [-25, 40, 49, 65, 76, 89, 102, 110, 124, 134, 146, 149, 160, 163, 175], "ζ = 1/3*": [8, 27, 42, 75, 85, 91, 110, 112, 113, 147, 149, 151, 154, 160, 171], "ζ = 1/2": [-32, 11, 52, 55, 80, 89, 90, 117, 119, 132, 140, 141, 153, 170, 196]}, "(0, 0, ζ)": {"ζ = 0": [0, 0, 0, 29, 29, 58, 58, 87, 138, 138, 141, 141, 163, 198, 221], "ζ = 3/8*": [6, 6, 10, 32, 32, 60, 60, 86, 138, 138, 141, 141, 164, 198, 221], "ζ = 3/4*": [9, 9, 19, 37, 37, 65, 65, 84, 136, 136, 141, 141, 164, 198, 222], "ζ = 9/8*": [12, 12, 26, 41, 41, 70, 70, 82, 135, 135, 142, 142, 164, 199, 222], "ζ = 3/2": [13, 13, 28, 41, 41, 73, 73, 80, 134, 134, 142, 142, 164, 199, 222]}}, "density_of_states": {"bin_width_cm-1": 20, "percent_of_modes": [2, 6, 10, 11, 12, 10, 12, 14, 9, 6, 1, 0], "percent_imaginary": 5.3}, "mean_frequency_cm-1": null, "zero_point_energy_meV_per_atom": null, "vibrational_entropy_J_per_K_mol_atoms": null, "isochoric_heat_capacity_J_per_K_mol_atoms": null}, "structure": {"cell": {"a": 3.954, "c": 28.77}, "sites": [["Bi", "3a", 0, 0, 0], ["As", "3a", 0, 0, 0.2044], ["Se", "3a", 0, 0, 0.3912], ["Se", "3a", 0, 0, 0.5966], ["Se", "3a", 0, 0, 0.8237]], "relaxed_in": "r²SCAN+rVV10", "starting_structure": "a calculated one, made by putting other elements into a structure from the Materials Project or the Crystallography Open Database and relaxing it with the learned potential PET-OMat"}, "ground_state": {"method": "r²SCAN+rVV10", "program": "our DFT code", "energy_above_hull_meV_per_atom": 53, "magnetic_order": "none"}, "notes_on_the_results": {"notes": ["There are imaginary modes at 6 of the 8 wavevectors that were calculated. The lowest calculated mode is 46i cm⁻¹ at q = (1/2, 0, 1/2). It has 72% of its kinetic energy on As and 26% on Se, and moves the atoms mostly perpendicular to c. As moves furthest. So the crystal would distort at 0 K, unless zero-point motion prevents it. Heat can make such a structure stable, which harmonic phonons can't show.", "The sums over the modes don't count as values, since they need every mode to be real. With every imaginary mode, which is 5.3% of all, taken as a real one of the same size, the sums over the zone give a mean frequency of 106 cm⁻¹, a zero-point energy of 19.7 meV per atom, and at 298 K an entropy of 46.3 and a heat capacity of 24.3 J/(K·mol of atoms)."]}, "run_times": {"this_property": ["Our DFT code, r²SCAN+rVV10 single point (5 atoms, 512 k-points): 20 s on 4 vCPUs (AMD EPYC).", "Our DFT code, r²SCAN+rVV10 single point, 15 runs: from 13 s (5 atoms, 512 k-points) to 27 s (10 atoms, 256 k-points) on 16 vCPUs (AMD EPYC), summing to 4.8 min.", "Our DFT code, r²SCAN+rVV10 single point, 56 runs: from 12 s (10 atoms, 256 k-points) to 2.1 min (20 atoms, 128 k-points) on 16 vCPUs, summing to 40 min.", "Our DFT code, r²SCAN DFPT permittivity and Born charges with their ground state (5 atoms, 392 k-points, 2,646-point k-mesh for the density and further k-points of its own for the field's response): 3.1 min on 4 vCPUs (Intel Xeon 6975P-C).", "phonopy, phonon spectrum and thermal properties from given force constants (5 atoms): 2 s on 4 vCPUs (AMD EPYC).", "phonopy, phonon density of states from given force constants (5 atoms): 2 s on 4 vCPUs (AMD EPYC).", "phonopy, phonon dispersion from given force constants (5 atoms): 1 s on 4 vCPUs (AMD EPYC).", "Together these used 12 vCPU-hours."]}}